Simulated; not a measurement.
{"formula": "Tl2PuSe3", "space_group": "P2_1/m", "property": "orbital make-up of the electronic states", "method": {"name": "r²SCAN+rVV10, with Löwdin's projections of the states", "program": "our DFT code", "known_error": "In our tests on 61 crystals, our DFT code and VASP agreed within 0.05 eV on a centre and 1 point on a share nine times in ten, but another choice of orbitals often changes a share by 10 to 60% of itself, and typically moves a centre by 0.1 eV, or by 0.3 for an early metal's d and 0.7 for a metal's p."}, "notes": ["Our DFT code projects the states on free atoms' orbitals, made orthogonal by Löwdin's method, and our own script averages over energy, so counts and shares are approximate.", "A shell's centre is the mean energy of the middle 80% of its filled states, over all its element's atoms, and its marks are the means around their 10% and 90% points. Its count includes its share of the bonds, so a formally empty shell has one too.", "Energies are from the valence-band top, and states are counted down to −12 eV, or −17 for Tl 6s, Tl 6p, Pu 6d and Se 4p. A shell may have gaps between its marks, so its centre is a mean and needn't be a level. Weight in a distant band can pull a mark far out, and the centre too.", "In reality the 5f states of Pu are much changed by spin–orbit coupling and by correlation, which are left out, so their figures are only a rough guide.", "The shares of the highest filled and the lowest empty state are means over any states that are degenerate with them. Those within 0.3 eV can differ, since a flatter band nearby can outweigh that state.", "The rest of the states lies in shells that aren't named, such as most elements' outer s, or in no orbital, as between the atoms. Most metals' empty p shells aren't projected on, so their neighbours' counts and shares take in part of that weight.", "The d shell of Pu is wide enough to take in part of the neighbours' states, so its weight in the filled states can be too high.", "These states are calculated without spin–orbit coupling, which would split Se 4p and Tl 6p.", "The remaining notes are on the crystal's structure and ground state.", "A partly filled 5f shell has several states in r²SCAN, and a calculation can end in one that is up to 0.1 eV per atom above the lowest, with another gap and another ranking of the magnetic orders.", "r²SCAN puts the filled 5f levels of plutonium too high and the empty ones too low, so the real gap may be much wider than r²SCAN's.", "r²SCAN+rVV10 can choose the wrong magnetic order, or give one to a crystal that really has none."], "caution": "The crystal's structure or ground state is in some doubt; see the notes after the results.", "values": {"filled_shells": {"Tl 6s": {"electrons_per_atom": 1.9, "centre_eV": -4.21, "lower_mark_eV": -5.7, "upper_mark_eV": -0.6}, "Tl 6p": {"electrons_per_atom": 1.0, "centre_eV": null, "lower_mark_eV": null, "upper_mark_eV": -1.0}, "Pu 6d": {"electrons_per_atom": 2.3, "centre_eV": null, "lower_mark_eV": null, "upper_mark_eV": -1.0}, "Pu 5f": {"electrons_per_atom": 5.1, "centre_eV": -1.51, "lower_mark_eV": -2.3, "upper_mark_eV": -0.6}, "Se 4p": {"electrons_per_atom": 4.4, "centre_eV": -2.03, "lower_mark_eV": -4.1, "upper_mark_eV": -0.7}}, "shares_within_0.3_eV_of_the_valence_band_top_percent": {"Se 4p": 41, "Pu 5f": 29, "Tl 6s": 18, "Pu 6d": 5, "Tl 6p": 5, "the rest": 2}, "shares_within_0.3_eV_of_the_conduction_band_bottom_percent": {"Pu 5f": 78, "Se 4p": 16, "Pu 6d": 2, "Tl 6p": 2, "Tl 6s": 1, "the rest": 1}, "shares_of_the_highest_filled_state_percent": {"Se 4p": 39, "Pu 5f": 34, "Tl 6s": 18, "Tl 6p": 4, "Pu 6d": 3, "the rest": 2}, "shares_of_the_lowest_empty_state_percent": {"Pu 5f": 90, "Se 4p": 5, "Pu 6d": 2, "Tl 6p": 1, "the rest": 1}}, "structure": {"cell": {"a": 8.043, "b": 4.231, "c": 10.628, "beta": 94.02}, "sites": [["Tl", "2e", 0.0702, 0.25, 0.164], ["Tl", "2e", 0.7576, 0.25, 0.5058], ["Pu", "2e", 0.4182, 0.25, 0.8324], ["Se", "2e", 0.1231, 0.25, 0.6869], ["Se", "2e", 0.4479, 0.25, 0.3052], ["Se", "2e", 0.7019, 0.25, 0.0131]], "relaxed_in": "r²SCAN+rVV10", "starting_structure": "a calculated one from the Open Quantum Materials Database"}, "ground_state": {"method": "r²SCAN+rVV10", "program": "our DFT code", "energy_above_hull_meV_per_atom": 23, "magnetic_order": "antiferromagnetic"}, "notes_on_the_results": {"notes": ["Part of Tl 6p lies far down, among the s bands, which pull its lower mark down to −12.2 eV, and can pull its centre too, which comes out at −3.70 eV, so neither is given as a value.", "Part of Pu 6d lies far down, among the s bands, which pull its lower mark down to −12.4 eV, and can pull its centre too, which comes out at −4.19 eV, so neither is given as a value.", "The remaining notes are on the crystal's structure and ground state.", "Another structure of this formula, one from Alexandria in space group C2/m, lies 7 meV per atom below the crystal.", "The ground state's moments on plutonium are the spins alone, without the orbital moments that spin–orbit coupling brings. The real moments on plutonium, and their order, may be quite different, or they may vanish.", "In its magnetic order, a distortion strains the crystal by up to 0.4% and shifts atoms by up to 0.01 Å, which is averaged out in the structure that is given.", "The ground state's band edges weren't searched for again with spin–orbit coupling, so its gap with that may be too wide."]}, "run_times": {"this_property": ["Our DFT code, r²SCAN+rVV10 single point with density of states (24 atoms, 48 k-points, 294-point k-mesh for the density of states, spin-polarised): 39 min on 16 vCPUs (Intel Xeon)."]}}